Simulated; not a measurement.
{"formula": "Be2Sn2AsP3", "space_group": "C2", "property": "quasiparticle band gap", "method": {"name": "G₀W₀ from r²SCAN, without phonons or spin–orbit coupling, but for the values that name the coupling", "program": "dft", "known_error": "In our tests on 16 semiconductors with heavy atoms, none an oxide, G₀W₀ from r²SCAN missed the measured band gap by 0.2 eV on average without spin–orbit coupling, and by 0.13 with it."}, "notes": ["For the gap with spin–orbit coupling, each band edge is moved as the coupling moves it in r²SCAN.", "The DFT code gives the quasiparticle levels, and our own scripts extrapolate them in plane waves and k-points and interpolate them onto a denser mesh of k-points.", "Coordinates of k are in the reciprocal axes of the conventional cell."], "structure": {"cell": {"a": 12.241, "b": 5.459, "c": 5.459, "beta": 116.31}, "sites": [["Be", "4c", 0.1285, 0, 0.3872], ["Sn", "4c", 0.1259, 0.5118, 0.872], ["As", "2a", 0, 0.2001, 0], ["P", "2b", 0, 0.8081, 0.5], ["P", "4c", 0.2499, 0.2562, 0.7005]], "relaxed_in": "r²SCAN", "starting_structure": "a calculated one from the Open Quantum Materials Database"}, "values": {"band_gap_eV": 1.66, "gap_type": "indirect", "valence_top_at": "Γ", "conduction_bottom_at": "near k = (0.63, 0, 0.01)", "least_direct_gap_eV": 1.77, "least_direct_gap_at": "near k = (0.12, 0, −0.01)", "numerical_error_eV": 0.06, "quasiparticle_weight_at_valence_top": 0.78, "quasiparticle_weight_at_conduction_bottom": 0.79, "gap_between_the_same_states_in_r²SCAN_eV": 1.07, "gap_between_the_same_states_with_bare_exchange_eV": 6.1, "band_gap_with_spin_orbit_eV": 1.63, "conduction_bottom_with_spin_orbit_at": "near k = (0.71, 0, 0)", "least_direct_gap_with_spin_orbit_eV": 1.74}, "ground_state": {"method": "r²SCAN", "program": "dft", "energy_above_hull_meV_per_atom": 6, "band_gap_eV": 1.07, "band_gap_with_spin_orbit_eV": 1.04, "magnetic_order": "none"}, "notes_on_the_results": {"notes": ["On 100 k-points, with the screening and the empty bands cut off at 100 eV, G₀W₀'s gap is an unconverged 1.52 eV. Extrapolating the mesh, from 48 and 100 points, changes that by +0.01 eV. Extrapolating the basis, by runs with harder PAW files and cutoffs of up to 260 eV on a coarser mesh, and by a remainder that is fitted to higher cutoffs in small cells, changes it by +0.13 eV. An edge lies between the mesh's points, where the correction is interpolated. The numerical error is about ±0.06 eV, mostly from the basis."]}, "run_times": {"this_property": ["G₀W₀@r²SCAN quasiparticle energies with their ground state, 5 runs (8 atoms): from 10 s (4 k-points, 402 bands, 100 eV screening cutoff) to 69 s (48 k-points, 402 bands, 100 eV screening cutoff) on 4 vCPUs (AMD EPYC), summing to 3.0 min.", "G₀W₀@r²SCAN quasiparticle energies with their ground state (8 atoms, 100 k-points, 402 bands, 100 eV screening cutoff): 53 s on 16 vCPUs (AMD EPYC).", "r²SCAN single point with band energies, 2 runs (8 atoms, 60 k-points): 8 s (bands at 4 k-points) and 13 s (bands at 41 k-points) on 4 vCPUs (AMD EPYC).", "r²SCAN+SOC single point with band energies (8 atoms, 60 k-points, with a search for the band edges over many further k-points): 13 s on 16 vCPUs (AMD EPYC).", "Together these used 31 vCPU-minutes."]}}